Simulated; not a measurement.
{"material": "SrHf₀.₅Ti₀.₅O₃/KTaO₃ on SrHf₀.₅Ti₀.₅O₃(001)", "family": "junctions of perovskite oxides", "design": {"substrate": "SrHf0.5Ti0.5O3", "face": "001", "first": "SrHf0.5Ti0.5O3", "second": "KTaO3"}, "junction": "SrHf₀.₅Ti₀.₅O₃/KTaO₃ on SrHf₀.₅Ti₀.₅O₃(001)", "structure": "perovskite", "substrate": "SrHf₀.₅Ti₀.₅O₃", "face": "(001)", "method": {"program": "dft", "version": "0.2.0 for most permittivities and relaxations of superlattices", "settings": "PAW at 520 eV. Each layer is relaxed in r²SCAN as a strained bulk crystal. Its band edges are those of a dielectric-dependent hybrid, which is PBE0 with its share of exact exchange set once to the inverse of the layer's electronic permittivity in r²SCAN. r²SCAN adds the shifts from a finer k-mesh and from spin–orbit coupling. The potentials at the atoms of an r²SCAN superlattice line up the two layers, whose middles are held while the interfaces relax, and the barriers are the mean of its two interfaces'."}, "check_against_measurements": {"summary": "The barrier for holes was compared with five measured junctions (Schafranek et al., 2011; Treske et al., 2015; Baniecki et al., 2017; Kim et al., 2019; Hoffmann et al., 2026), which are too few for a verdict. Two of the five are photoemission values that their authors think 0.3 and 0.4 eV too small, and two more junctions were left out since laboratories disagree. Its mean error was 0.58 eV in a value, more than the measured values' mean size of 0.34 eV, and 0.43 eV in a change between two junctions, which beats predicting no change (0.73 eV) only through one of the five. Two barriers calculated as 1.1 eV were measured as 0.16 and 0.30 eV, and one calculated as −0.54 eV as 0.15 eV. HSE06, which hadn't been chosen beforehand, did better on the same five, with 0.37 eV in a value and 0.16 eV in a change. The barrier for electrons did worse than predicting no change, with a mean error of 1.2 eV on six junctions, whose values were derived from valence offsets and gaps, or from tunnelling fits that their authors call underestimates (Kim et al., 2017 and 2019; Cho et al., 2021). Alloys and the gaps are unchecked.", "properties": {"barrier for holes": {"bar": "missed, with too few cases, an error in a change of 0.43 eV, against a bar of 0.35 and 0.73 for predicting no change, and an error in a value of 0.58 eV, against a bar of 0.17", "least_change_taken_as_resolved": "0.75 eV"}}, "failed": {"barrier for electrons": "an error in a change of 0.83 eV, against a bar of 0.13 and 0.27 for predicting no change"}}, "warnings": "An alloy is one small ordered cell, the interfaces are undoped, and the atoms don't vibrate. Whether a layer could be grown, or would relax its strain, separate or take another structure, is untested. Each bulk layer keeps a centre of inversion, so a ferroelectric is calculated unpolarised. The superlattice's free planes can polarise. In five junctions with a titanate, barring their moves in the plane changed the r²SCAN line-up by up to 0.05 eV. Relaxed in the DFT code's r²SCAN, eleven alloys' lattice constants lay from 0.1% below to 0.8% above the interpolated ones, so an alloy's strains can be out by that much. Two B cations in equal amounts are in rock-salt order, whose gap may be far from a random alloy's. The layers share an AO plane at one interface and a BO₂ plane at the other, and the barriers are the mean of the two. Those planes leave no charge even where the cations' valences differ, so any electron gas is left out.", "definitions": "The barrier for electrons is the second layer's conduction edge less the first's, and that for holes is the first's valence edge less the second's. Of the four methods, the last is the result, and the only one that the check against measurements speaks of. The substrate only sets the lattice in the plane. Strain is positive under tension, against a lattice that in an alloy is interpolated linearly between calculated ones.", "barriers_from_the_first_layer_into_the_second_eV": {"r²SCAN": {"electrons": -0.544, "holes": -0.069}, "HSE06": {"electrons": -0.721, "holes": -0.079}, "dielectric-dependent hybrid": {"electrons": -0.715, "holes": -0.132}, "that hybrid with spin–orbit coupling": {"electrons": -0.838, "holes": -0.134}}, "calculated_alignment": "straddling (type I)", "layers": [{"material": "SrHf₀.₅Ti₀.₅O₃", "is_an_ordered_model_of_an_alloy": true, "strains_along_the_cell_vectors_in_the_plane_percent": [0.0, 0.0], "principal_strains_in_the_plane_percent": [0.0, 0.0], "strain_along_the_growth_percent": -0.02, "mean_bonds_A": {"Hf–O": 2.069, "Ti–O": 1.965}, "mean_B_O_B_angles_degrees": {"in the plane": 164.8, "across the plane": 163.2}, "electronic_permittivity_r2scan": 4.75, "share_of_exact_exchange": 0.211, "orbitals_of_the_edges_r2scan": {"valence": {"O 2p": 0.992}, "conduction": {"O 2p": 0.022, "Hf 5d": 0.235, "Ti 3d": 0.742}}, "gap_eV": {"r²SCAN": 3.228, "HSE06": 4.367, "dielectric-dependent hybrid": 4.748, "that hybrid with spin–orbit coupling": 4.728}, "structure_before_relaxing_A": {"symbols": ["O", "O", "O", "O", "O", "O", "O", "O", "O", "O", "O", "O", "Hf", "Ti", "Ti", "Hf", "Sr", "Sr", "Sr", "Sr"], "cell": [[5.652, 0.0, 0.0], [0.0, 5.652, 0.0], [0.0, 0.0, 7.993]], "positions": [[1.2717, 1.5543, -0.199828], [4.0977, 1.2717, 0.199828], [1.5543, 4.3803, -0.199828], [4.3803, 4.0977, 0.199828], [0.282595, 0.0, 1.99825], [2.543405, 2.826, 1.99825], [1.2717, 1.5543, 4.196328], [4.0977, 1.2717, 3.796672], [1.5543, 4.3803, 4.196328], [4.3803, 4.0977, 3.796672], [-0.282595, 0.0, 5.99475], [3.108595, 2.826, 5.99475], [0.0, 0.0, 0.0], [2.826, 2.826, 0.0], [0.0, 0.0, 3.9965], [2.826, 2.826, 3.9965], [2.826, 0.0, 1.99825], [0.0, 2.826, 1.99825], [2.826, 0.0, 5.99475], [0.0, 2.826, 5.99475]]}, "structure_after_relaxing_A": {"symbols": ["O", "O", "O", "O", "O", "O", "O", "O", "O", "O", "O", "O", "Hf", "Ti", "Ti", "Hf", "Sr", "Sr", "Sr", "Sr"], "cell": [[5.652, 0.0, 0.0], [0.0, 5.652, 0.0], [-0.010442, 0.0, 7.991041]], "positions": [[1.331865, 1.55878, 7.77469], [4.090434, 1.337869, 0.216589], [1.551123, 4.314131, 7.774452], [4.309693, 4.09322, 0.216352], [0.291221, 0.03151, 2.050276], [2.529558, 2.85751, 1.945245], [1.259213, 1.488131, 4.21211], [4.163086, 1.26722, 3.779169], [1.478472, 4.38478, 4.211872], [4.382345, 4.163869, 3.778931], [5.350337, -0.03151, 5.940766], [3.112, 2.79449, 6.045796], [0.0, 0.0, 0.0], [2.826, 2.826, -0.0], [-0.005221, 0.0, 3.995521], [2.820779, 2.826, 3.995521], [2.840661, -0.074009, 1.99558], [-0.019882, 2.751991, 1.999941], [2.800897, 0.074009, 5.995461], [0.00944, 2.900009, 5.9911]]}}, {"material": "KTaO₃", "is_an_ordered_model_of_an_alloy": false, "strains_along_the_cell_vectors_in_the_plane_percent": [0.16, 0.16], "principal_strains_in_the_plane_percent": [0.16, 0.16], "strain_along_the_growth_percent": -0.05, "mean_bonds_A": {"Ta–O": 1.997}, "mean_B_O_B_angles_degrees": {"in the plane": 180.0, "across the plane": 180.0}, "electronic_permittivity_r2scan": 4.91, "share_of_exact_exchange": 0.203, "orbitals_of_the_edges_r2scan": {"valence": {"O 2p": 1.0}, "conduction": {"Ta 5d": 1.0}}, "gap_eV": {"r²SCAN": 2.615, "HSE06": 3.567, "dielectric-dependent hybrid": 3.901, "that hybrid with spin–orbit coupling": 3.755}, "structure_before_relaxing_A": {"symbols": ["O", "O", "O", "O", "O", "O", "O", "O", "O", "O", "O", "O", "Ta", "Ta", "Ta", "Ta", "K", "K", "K", "K"], "cell": [[5.652, 0.0, 0.0], [0.0, 5.652, 0.0], [0.0, 0.0, 7.972373]], "positions": [[1.2717, 1.5543, -0.19932], [4.0977, 1.2717, 0.19932], [1.5543, 4.3803, -0.19932], [4.3803, 4.0977, 0.19932], [0.282586, 0.0, 1.993093], [2.543414, 2.826, 1.993093], [1.2717, 1.5543, 4.185506], [4.0977, 1.2717, 3.786867], [1.5543, 4.3803, 4.185506], [4.3803, 4.0977, 3.786867], [-0.282586, 0.0, 5.97928], [3.108586, 2.826, 5.97928], [0.0, 0.0, 0.0], [2.826, 2.826, 0.0], [0.0, 0.0, 3.986187], [2.826, 2.826, 3.986187], [2.826, 0.0, 1.993093], [0.0, 2.826, 1.993093], [2.826, 0.0, 5.97928], [0.0, 2.826, 5.97928]]}, "structure_after_relaxing_A": {"symbols": ["O", "O", "O", "O", "O", "O", "O", "O", "O", "O", "O", "O", "Ta", "Ta", "Ta", "Ta", "K", "K", "K", "K"], "cell": [[5.652, 0.0, 0.0], [0.0, 5.652, 0.0], [0.0, 0.0, 7.975769]], "positions": [[1.413001, 1.413006, 7.975738], [4.239001, 1.412994, 3.1e-05], [1.412999, 4.239006, 7.975738], [4.238999, 4.238994, 3.1e-05], [3.1e-05, -2.7e-05, 1.993942], [2.825969, 2.825973, 1.993942], [1.413001, 1.413006, 3.987915], [4.239001, 1.412994, 3.987854], [1.412999, 4.239006, 3.987915], [4.238999, 4.238994, 3.987854], [5.651969, 2.7e-05, 5.981826], [2.826031, 2.826027, 5.981826], [0.0, 0.0, 0.0], [2.826, 2.826, 0.0], [0.0, 0.0, 3.987884], [2.826, 2.826, 3.987884], [2.826033, -1.8e-05, 1.993942], [-3.3e-05, 2.825982, 1.993942], [2.825967, 1.8e-05, 5.981826], [3.3e-05, 2.826018, 5.981826]]}}], "superlattice": {"thicknesses_A": {"KTaO₃": 21.9, "SrHf₀.₅Ti₀.₅O₃": 26.0}, "atoms_held": [1, 3, 6, 8, 11, 14, 17, 20, 23, 26, 29, 31, 34, 36, 39, 42, 45, 48, 51, 53, 56, 59, 63, 66, 70, 73, 76, 79, 82, 85, 89, 92, 95, 98, 102, 105, 108, 111, 115, 118], "structure_before_relaxing_A": {"symbols": ["O", "O", "O", "O", "O", "O", "O", "O", "O", "O", "O", "O", "O", "O", "O", "O", "O", "O", "O", "O", "O", "O", "O", "O", "O", "O", "O", "O", "O", "O", "O", "O", "O", "Ta", "Ta", "Ta", "Ta", "Ta", "Ta", "Ta", "Ta", "Ta", "Ta", "Ta", "K", "K", "K", "K", "K", "K", "K", "K", "K", "K", "K", "O", "O", "O", "O", "O", "O", "O", "O", "O", "O", "O", "O", "O", "O", "O", "O", "O", "O", "O", "O", "O", "O", "O", "O", "O", "O", "O", "O", "O", "O", "O", "O", "O", "O", "O", "O", "O", "O", "O", "Hf", "Hf", "Hf", "Ti", "Ti", "Ti", "Ti", "Ti", "Ti", "Ti", "Hf", "Hf", "Hf", "Sr", "Sr", "Sr", "Sr", "Sr", "Sr", "Sr", "Sr", "Sr", "Sr", "Sr", "Sr", "Sr"], "cell": [[5.652, 0.0, 0.0], [0.0, 5.652, 0.0], [-0.033936, 0.0, 47.904248]], "positions": [[1.379065, 1.413006, 47.904217], [1.413001, 1.413006, 7.975738], [1.413001, 1.413006, 15.951507], [4.239001, 1.412994, 7.9758], [4.239001, 1.412994, 15.951569], [1.379062, 4.239006, 47.904217], [1.412999, 4.239006, 7.975738], [1.412999, 4.239006, 15.951507], [4.238999, 4.238994, 7.9758], [4.238999, 4.238994, 15.951569], [3.1e-05, 5.651973, 1.993942], [3.1e-05, 5.651973, 9.969711], [3.1e-05, 5.651973, 17.94548], [2.825969, 2.825973, 1.993942], [2.825969, 2.825973, 9.969711], [2.825969, 2.825973, 17.94548], [1.413001, 1.413006, 3.987915], [1.413001, 1.413006, 11.963684], [1.413001, 1.413006, 19.939453], [4.239001, 1.412994, 3.987854], [4.239001, 1.412994, 11.963623], [4.239001, 1.412994, 19.939392], [1.412999, 4.239006, 3.987915], [1.412999, 4.239006, 11.963684], [1.412999, 4.239006, 19.939453], [4.238999, 4.238994, 3.987854], [4.238999, 4.238994, 11.963623], [4.238999, 4.238994, 19.939392], [-3.1e-05, 2.7e-05, 5.981826], [-3.1e-05, 2.7e-05, 13.957595], [2.826031, 2.826027, 5.981826], [2.826031, 2.826027, 13.957595], [2.826031, 2.826027, 21.933364], [-0.0, -0.0, 0.0], [-0.0, -0.0, 7.975769], [-0.0, -0.0, 15.951538], [2.826, 2.826, 7.975769], [2.826, 2.826, 15.951538], [-0.0, -0.0, 3.987884], [-0.0, -0.0, 11.963653], [-0.0, -0.0, 19.939422], [2.826, 2.826, 3.987884], [2.826, 2.826, 11.963653], [2.826, 2.826, 19.939422], [2.826033, 5.651982, 1.993942], [2.826033, 5.651982, 9.969711], [2.826033, 5.651982, 17.94548], [-3.3e-05, 2.825982, 1.993942], [-3.3e-05, 2.825982, 9.969711], [-3.3e-05, 2.825982, 17.94548], [2.825967, 1.8e-05, 5.981826], [2.825967, 1.8e-05, 13.957595], [3.3e-05, 2.826018, 5.981826], [3.3e-05, 2.826018, 13.957595], [3.3e-05, 2.826018, 21.933364], [1.339697, 1.55878, 23.714774], [1.329255, 1.55878, 31.705815], [1.318813, 1.55878, 39.696856], [4.087824, 1.337869, 24.147714], [4.077382, 1.337869, 32.138755], [4.06694, 1.337869, 40.129796], [4.090434, 1.337869, 0.216589], [1.558955, 4.314131, 23.714536], [1.548513, 4.314131, 31.705577], [1.538071, 4.314131, 39.696618], [4.307083, 4.09322, 24.147477], [4.296641, 4.09322, 32.138518], [4.286199, 4.09322, 40.129559], [4.309693, 4.09322, 0.216352], [0.288611, 0.03151, 25.981401], [0.278169, 0.03151, 33.972442], [0.267727, 0.03151, 41.963483], [2.526948, 2.85751, 25.87637], [2.516506, 2.85751, 33.867411], [2.506064, 2.85751, 41.858452], [1.256603, 1.488131, 28.143235], [1.246161, 1.488131, 36.134276], [1.235719, 1.488131, 44.125317], [4.160476, 1.26722, 27.710294], [4.150034, 1.26722, 35.701335], [4.139592, 1.26722, 43.692376], [1.475862, 4.38478, 28.142997], [1.46542, 4.38478, 36.134038], [1.454978, 4.38478, 44.125079], [4.379735, 4.163869, 27.710056], [4.369293, 4.163869, 35.701097], [4.358851, 4.163869, 43.692138], [5.358169, 5.62049, 21.88085], [5.347727, 5.62049, 29.871891], [5.337285, 5.62049, 37.862932], [5.326843, 5.62049, 45.853973], [3.10939, 2.79449, 29.976921], [3.098948, 2.79449, 37.967962], [3.088506, 2.79449, 45.959003], [-0.00261, -0.0, 23.931125], [-0.013052, -0.0, 31.922166], [-0.023494, -0.0, 39.913207], [2.82339, 2.826, 23.931125], [2.812948, 2.826, 31.922166], [2.802506, 2.826, 39.913207], [2.826, 2.826, -0.0], [-0.007831, -0.0, 27.926646], [-0.018273, -0.0, 35.917687], [-0.028715, -0.0, 43.908728], [2.818169, 2.826, 27.926646], [2.807727, 2.826, 35.917687], [2.797285, 2.826, 43.908728], [2.838051, 5.577991, 25.926705], [2.827609, 5.577991, 33.917746], [2.817167, 5.577991, 41.908787], [5.629508, 2.751991, 25.931066], [5.619066, 2.751991, 33.922107], [5.608624, 2.751991, 41.913148], [2.808729, 0.074009, 21.935545], [2.798287, 0.074009, 29.926586], [2.787845, 0.074009, 37.917627], [2.777403, 0.074009, 45.908668], [0.00683, 2.900009, 29.922225], [-0.003612, 2.900009, 37.913266], [-0.014054, 2.900009, 45.904307]]}, "structure_after_relaxing_A": {"symbols": ["O", "O", "O", "O", "O", "O", "O", "O", "O", "O", "O", "O", "O", "O", "O", "O", "O", "O", "O", "O", "O", "O", "O", "O", "O", "O", "O", "O", "O", "O", "O", "O", "O", "Ta", "Ta", "Ta", "Ta", "Ta", "Ta", "Ta", "Ta", "Ta", "Ta", "Ta", "K", "K", "K", "K", "K", "K", "K", "K", "K", "K", "K", "O", "O", "O", "O", "O", "O", "O", "O", "O", "O", "O", "O", "O", "O", "O", "O", "O", "O", "O", "O", "O", "O", "O", "O", "O", "O", "O", "O", "O", "O", "O", "O", "O", "O", "O", "O", "O", "O", "O", "Hf", "Hf", "Hf", "Ti", "Ti", "Ti", "Ti", "Ti", "Ti", "Ti", "Hf", "Hf", "Hf", "Sr", "Sr", "Sr", "Sr", "Sr", "Sr", "Sr", "Sr", "Sr", "Sr", "Sr", "Sr", "Sr"], "cell": [[5.652, 0.0, 0.0], [0.0, 5.652, 0.0], [-0.033936, 0.0, 47.904248]], "positions": [[1.370499, 1.387734, 47.754125], [1.413001, 1.413006, 7.975738], [1.410519, 1.409218, 15.94211], [4.239001, 1.412994, 7.9758], [4.239748, 1.409993, 15.956636], [1.378824, 4.219392, 47.768061], [1.412999, 4.239006, 7.975738], [1.410546, 4.237683, 15.943231], [4.238999, 4.238994, 7.9758], [4.239862, 4.236724, 15.957454], [0.037626, 5.649006, 1.982087], [3.1e-05, 5.651973, 9.969711], [0.020641, 5.649096, 17.938476], [2.795631, 2.82766, 1.981661], [2.825969, 2.825973, 9.969711], [2.795971, 2.819498, 17.94017], [1.411908, 1.417599, 3.987974], [1.413001, 1.413006, 11.963684], [1.429183, 1.381287, 20.005698], [4.244448, 1.417, 3.966491], [4.239001, 1.412994, 11.963623], [4.216751, 1.385519, 19.914947], [1.414908, 4.24828, 3.990023], [1.412999, 4.239006, 11.963684], [1.431299, 4.256159, 20.001977], [4.243736, 4.247442, 3.968172], [4.238999, 4.238994, 11.963623], [4.222053, 4.244543, 19.906899], [-0.00334, 0.00328, 5.978685], [-3.1e-05, 2.7e-05, 13.957595], [2.832086, 2.82858, 5.97916], [2.826031, 2.826027, 13.957595], [2.914628, 2.825417, 21.896293], [0.001979, 0.071704, 0.019781], [0.0, 0.0, 7.975769], [0.00265, -0.00167, 15.936799], [2.826, 2.826, 7.975769], [2.824882, 2.824096, 15.959034], [0.00587, 0.004294, 3.998076], [0.0, 0.0, 11.963653], [0.012923, -0.009262, 19.919992], [2.827608, 2.831339, 3.956278], [2.826, 2.826, 11.963653], [2.854509, 2.817115, 19.969469], [2.830349, 5.682744, 1.974737], [2.826033, 5.651982, 9.969711], [2.829038, 5.647115, 17.922888], [0.009062, 2.846715, 1.973444], [-3.3e-05, 2.825982, 9.969711], [0.005282, 2.820449, 17.937187], [2.828303, 0.002422, 5.976646], [2.825967, 1.8e-05, 13.957595], [0.000587, 2.827895, 5.976388], [3.3e-05, 2.826018, 13.957595], [0.011057, 2.81108, 21.992162], [1.52504, 1.382548, 23.825152], [1.329255, 1.55878, 31.705815], [1.307536, 1.565717, 39.716452], [4.211158, 1.4387, 24.094897], [4.077382, 1.337869, 32.138755], [4.053293, 1.321109, 40.121822], [4.251356, 1.406709, -0.021738], [1.487573, 4.206648, 23.844471], [1.548513, 4.314131, 31.705577], [1.547271, 4.321321, 39.719982], [4.186109, 4.211801, 24.101136], [4.296641, 4.09322, 32.138518], [4.299277, 4.077005, 40.124726], [4.218942, 4.232585, -0.009631], [0.240068, 0.026979, 25.994915], [0.278169, 0.03151, 33.972442], [0.218018, 0.031675, 41.979214], [2.581457, 2.816489, 25.888813], [2.516506, 2.85751, 33.867411], [2.545935, 2.850301, 41.872298], [1.240005, 1.507948, 28.133943], [1.246161, 1.488131, 36.134276], [1.164884, 1.546103, 44.086758], [4.139237, 1.243545, 27.745337], [4.150034, 1.26722, 35.701335], [4.083644, 1.205844, 43.79271], [1.501139, 4.405106, 28.126345], [1.46542, 4.38478, 36.134038], [1.518257, 4.450129, 44.073931], [4.407592, 4.136584, 27.729301], [4.369293, 4.163869, 35.701097], [4.411953, 4.10967, 43.779283], [5.517354, 5.638611, 21.869995], [5.357272, 5.613071, 29.876975], [5.337285, 5.62049, 37.862932], [5.467959, 5.600549, 45.916259], [3.105727, 2.794846, 29.983428], [3.098948, 2.79449, 37.967962], [2.939171, 2.8072, 45.982245], [0.010865, -0.018989, 23.952687], [-0.013052, 0.0, 31.922166], [-0.026941, -0.002475, 39.913136], [2.799607, 2.805485, 23.975978], [2.812948, 2.826, 31.922166], [2.809756, 2.821947, 39.919354], [2.856593, 2.932197, 0.03528], [-0.015319, 0.011865, 27.933666], [-0.018273, 0.0, 35.917687], [-0.004708, -0.010768, 43.918894], [2.825291, 2.836781, 27.941468], [2.807727, 2.826, 35.917687], [2.790444, 2.814757, 43.933448], [2.828744, 5.619578, 25.909013], [2.827609, 5.577991, 33.917746], [2.815224, 5.56693, 41.929725], [5.635708, 2.784273, 25.906137], [5.619066, 2.751991, 33.922107], [5.614312, 2.743859, 41.932972], [2.84448, -0.016257, 22.021274], [2.798025, 0.081226, 29.925619], [2.787845, 0.074009, 37.917627], [2.805196, 0.054852, 45.965831], [0.009281, 2.90812, 29.919846], [-0.003612, 2.900009, 37.913266], [-0.034558, 2.883316, 45.966569]]}}, "run_times": ["r²SCAN relaxation of a strained layer in the DFT code, 4 runs (20 atoms): 26 to 135 s each on 16 vCPUs (AMD EPYC, Intel Xeon).", "r²SCAN bands and permittivity of a strained layer in the DFT code, 2 runs (20 atoms): 48 to 79 s each on 16 vCPUs (AMD EPYC).", "r²SCAN, HSE06, dielectric-dependent hybrid and spin–orbit levels of a strained layer in the DFT code, 2 runs (20 atoms): 62 to 122 s each on 16 vCPUs (AMD EPYC).", "r²SCAN relaxation of the superlattice (120 atoms): 343 s on 16 vCPUs (Intel Xeon)."]}